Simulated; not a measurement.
{"title": "The residual resistivity of TaC (rock salt) with Si on sites of Ta, 12.0 for each 100 of all its sites, which is 24% of its Ta sites", "composition, at.%": {"Ta": 38.0, "C": 50.0, "Si": 12.0}, "the perfect crystal": "TaC (rock salt), Fm-3m (225)", "series": ["The residual resistivity of TaC (rock salt) with Si on sites of Ta", "The residual resistivity of TaC (rock salt) with defects, about 12 for each 100 of all the crystal's sites", "The residual resistivity of carbides with Si on sites of the other element, about 12 for each 100 of all the crystal's sites"], "method": "The Kubo–Greenwood formula, summed by our own script on the levels and velocities of plane-wave PAW DFT in VASP 6.6.1, in r²SCAN, PBEsol and LDA, all on structures that PBEsol relaxed at 520 eV on 2×2×2 k-points. Each method has one self-consistent run on each cell, on 8 other inequivalent k-points, at 400 eV, with a Gaussian smearing of 0.1 eV and the PBE PAW datasets C, Si and Ta. The runs have no spin, and no moments were tried. A periodic cell conducts perfectly by itself, so each one's conductivity, as a mean over directions, was summed with an added scattering rate η of 0.1 to 0.5 eV (a Lorentzian's half width), and fitted to 1/(ρ + aη) + cη. The result is the cells' mean ρ, and the extrapolation is our own. The atoms are at rest, so it leaves out phonons, as well as grain boundaries, surfaces, spin–orbit coupling and localisation beyond the cell.", "structures found by": "Three supercells of different shapes each had 104 Ta and 104 C sites. In each, 25 random Ta atoms were replaced by Si. Each cell was shaken and relaxed on the learned potential PET-MAD, and PBEsol then relaxed its atoms and its cell. The disorder is frozen in, and wasn't annealed. We didn't calculate whether the crystal would hold so much, or would hold it in this form, so a real film may instead have other defects, clusters or a second phase.", "our tests": "We compared about 680 of our results with about 3 defects for each 100 sites, in PBEsol, with the dilute limit by another method and program, which they needn't match exactly. In hosts with ample carriers, about 530 defects with no spin gave a median of 0.99 times that limit, with four fifths between 0.78 and 1.22 times, and all between 0.3 and 2.5. Another 70 weak scatterers, whose limit is under 5 µΩ·cm, gave 0.8 to 2.3 times, and 34 that were run with spin 0.2 to 1.9. In semimetals and other hosts with few carriers, 46 gave 0.1 to 3.3 times. That leaves out the cases that we call unresolved and ten whose guests lay in another place, and no larger amount was compared. The functionals share these errors, so their spread is no bound on them.", "lab check": "This method narrowly passed its lab check on crystals. r²SCAN (or PBEsol, for three with moments) was off by a factor of 1.32 on average, where our limit for passing is 1.35, against the measured residual resistivities of 21 crystals with 2 to 26% of vacancies or solutes. It gave 0.6 to 1.3 times the measured value, but 3.5 times for one nitride whose perfect crystal is unstable. It put in the right order all ten pairs that differ only in amount, and whose measured values differ by over 20%. None had interstitials or exchanged atoms, and none was of NiAl, TiN, Ru, Mo, Rh or Ir.", "results": {"r²SCAN": {"the residual resistivity, in µΩ·cm": 92.6, "the same from each cell alone, µΩ·cm": [77.6, 100, 100], "the same from η of 0.2 to 0.6 eV, µΩ·cm": 95.6, "the same for the perfect crystal, which should give zero, µΩ·cm": 0.1, "states at the Fermi level, per eV and atom": 0.26, "the perfect crystal's states there": 0.31}, "PBEsol": {"the residual resistivity, in µΩ·cm": 91.8, "the same from each cell alone, µΩ·cm": [75.8, 98.4, 101], "the same from η of 0.2 to 0.6 eV, µΩ·cm": 94.6, "the same for the perfect crystal, which should give zero, µΩ·cm": 0.1, "states at the Fermi level, per eV and atom": 0.27, "the perfect crystal's states there": 0.32}, "LDA": {"the residual resistivity, in µΩ·cm": 92.8, "the same from each cell alone, µΩ·cm": [76.6, 99.2, 103], "the same from η of 0.2 to 0.6 eV, µΩ·cm": 95.6, "the same for the perfect crystal, which should give zero, µΩ·cm": 0.1, "states at the Fermi level, per eV and atom": 0.28, "the perfect crystal's states there": 0.32}}, "the methods' range, as % of their mean": 1, "the resistivity over the number of defects for each 100 of all the sites, µΩ·cm": {"r²SCAN": 7.7, "PBEsol": 7.6, "LDA": 7.7}, "each element's rough share of the states at the Fermi level within the atoms' spheres, in r²SCAN, %": {"Ta": 78, "C": 16, "Si": 6}, "the relaxed cells, in PBEsol": {"density, g/cm³": 12.4, "the perfect crystal's density, g/cm³": 14.6, "swelling over the perfect crystal with as many sites, % by volume (unsure by 0.5 points or more)": -4.3, "the largest principal strain of any cell against the perfect crystal, at equal volumes, % (unsure by up to 2 points)": 0.3, "rms move of the atoms from their sites, Å": 0.11, "shortest and typical distance from an atom of the first element to the nearest of the second, Å": {"Si–Si": [2.85, 2.97], "Si–Ta": [2.89, 3.05], "Si–C": [1.97, 2.02], "Ta–Ta": [2.99, 3.05], "Ta–C": [2.13, 2.17], "C–C": [2.75, 2.9]}}, "the first cell": {"vectors, Å": [[6.579, -8.774, 6.566], [-10.937, -6.557, 0.003], [4.389, -6.574, -10.937]], "atoms, Å": [["C", -2.29, -17.54, -4.47], ["C", -2.18, -8.77, -8.72], ["C", 6.59, -15.23, -2.27], ["C", 8.66, -13.16, -2.29], ["C", 0.02, -17.53, -2.16], ["C", 2.1, -10.83, -6.54], ["C", 4.26, -8.78, -6.57], ["C", -4.34, -13.03, -6.56], ["C", -0.08, -15.34, -4.37], ["C", 2.36, -13.15, -4.23], ["C", 4.52, -11.09, -4.36], ["C", -4.26, -15.52, -4.4], ["C", 2.21, -15.25, -2.08], ["C", 4.3, -13.16, -2.12], ["C", 6.58, -11.09, -2.28], ["C", -2.18, -15.35, -2.29], ["C", -4.36, -8.63, -6.55], ["C", 4.3, -15.22, 0.09], ["C", 6.5, -13.17, -0.17], ["C", -2.15, -17.54, 0.0], ["C", -2.16, -10.95, -6.45], ["C", 0.11, -8.84, -6.57], ["C", 2.19, -6.68, -6.44], ["C", -6.4, -10.92, -6.54], ["C", -2.16, -13.36, -4.38], ["C", -0.09, -10.95, -4.48], ["C", 2.22, -8.67, -4.47], ["C", 4.3, -6.59, -4.37], ["C", -4.22, -10.97, -4.51], ["C", 0.14, -13.15, -2.12], ["C", 2.2, -11.06, -2.19], ["C", 4.39, -8.77, -2.19], ["C", -4.35, -13.14, -2.2], ["C", 0.15, -15.23, 0.02], ["C", 2.14, -13.22, -0.08], ["C", 4.4, -11.1, 0.02], ["C", -4.34, -15.34, 0.0], ["C", -4.27, -6.54, -4.47], ["C", 4.39, -13.22, 2.05], ["C", 6.6, -10.98, 2.33], ["C", -2.14, -15.35, 2.19], ["C", -2.18, -8.77, -4.39], ["C", -0.1, -6.56, -4.41], ["C", 2.22, -4.53, -4.4], ["C", -6.55, -8.75, -4.22], ["C", -2.17, -10.95, -2.37], ["C", 0.01, -8.76, -2.19], ["C", 2.2, -6.59, -2.34], ["C", -6.57, -10.82, -2.06], ["C", -1.97, -13.15, -0.01], ["C", 0.01, -11.09, -0.02], ["C", 2.2, -8.77, 0.0], ["C", 4.39, -6.45, 0.01], ["C", -4.51, -10.94, -0.01], ["C", 0.02, -13.15, 2.29], ["C", 2.2, -10.95, 2.29], ["C", 4.39, -8.78, 2.19], ["C", -4.37, -13.13, 2.19], ["C", -6.56, -6.62, -2.09], ["C", 2.11, -13.03, 4.4], ["C", 4.27, -10.95, 4.4], ["C", 6.58, -8.92, 4.4], ["C", -4.49, -8.75, -2.18], ["C", -2.2, -6.54, -2.37], ["C", 0.01, -4.24, -2.21], ["C", -8.71, -8.77, -2.1], ["C", -2.2, -8.74, 0.0], ["C", 0.01, -6.57, -0.02], ["C", 2.3, -4.31, 0.1], ["C", -6.66, -8.73, -0.07], ["C", -2.2, -10.95, 2.19], ["C", 0.01, -8.76, 2.2], ["C", 2.21, -6.49, 2.19], ["C", -6.65, -10.94, 2.19], ["C", -2.03, -13.13, 4.41], ["C", 0.11, -11.05, 4.41], ["C", 2.19, -8.86, 4.46], ["C", 4.37, -6.48, 4.5], ["C", -0.1, -17.53, -6.55], ["C", -6.58, -4.49, -0.08], ["C", 6.6, -17.37, -4.45], ["C", 8.67, -15.22, -4.36], ["C", -0.16, -19.71, -4.37], ["C", -4.49, -6.53, -0.01], ["C", -2.18, -4.35, -0.01], ["C", 0.15, -2.19, -0.12], ["C", -8.66, -6.66, 0.0], ["C", -4.39, -8.76, 2.19], ["C", -2.18, -6.55, 2.2], ["C", 0.13, -4.37, 2.17], ["C", -4.35, -15.42, -8.87], ["C", 2.21, -15.33, -6.53], ["C", 4.4, -13.14, -6.44], ["C", 6.65, -10.95, -6.68], ["C", -2.2, -15.46, -6.47], ["C", 2.21, -17.54, -4.36], ["C", 4.49, -15.24, -4.35], ["C", 6.53, -13.17, -4.28], ["C", -2.18, -13.13, -8.88], ["C", 0.02, -10.93, -8.63], ["C", 2.19, -8.76, -8.63], ["C", 4.39, -6.58, -8.76], ["C", -4.37, -10.94, -8.59], ["C", 0.02, -13.01, -6.55], ["Si", 6.59, -15.3, -4.38], ["Si", 8.73, -13.16, -4.37], ["Si", -2.28, -17.54, -6.47], ["Si", 4.44, -13.16, -4.2], ["Si", 6.62, -11.02, -4.29], ["Si", 6.67, -13.17, -2.24], ["Si", 0.06, -10.9, -6.52], ["Si", 2.17, -8.78, -6.51], ["Si", -2.25, -15.41, -4.45], ["Si", 2.26, -13.22, -2.13], ["Si", 2.22, -15.23, 0.01], ["Si", 4.48, -13.2, -0.09], ["Si", -4.33, -11.04, -6.53], ["Si", -2.17, -10.78, -4.47], ["Si", 2.32, -6.66, -4.44], ["Si", 0.09, -13.2, -0.14], ["Si", -2.24, -6.43, -4.47], ["Si", 0.07, -13.06, 4.44], ["Si", 2.17, -10.92, 4.48], ["Si", -6.62, -8.75, -2.08], ["Si", 0.24, -2.2, -2.13], ["Si", -6.63, -10.87, -0.02], ["Si", 2.29, -4.3, 2.16], ["Si", -8.69, -8.78, 0.01], ["Si", -6.63, -6.55, -0.09], ["Ta", 6.56, -13.14, -6.61], ["Ta", 2.18, -19.71, -4.35], ["Ta", 4.38, -17.52, -4.3], ["Ta", -0.01, -13.14, -8.73], ["Ta", 2.2, -10.93, -8.79], ["Ta", 4.38, -8.76, -8.74], ["Ta", 0.02, -15.34, -6.55], ["Ta", 2.22, -13.14, -6.55], ["Ta", 4.41, -10.97, -6.56], ["Ta", 0.06, -17.53, -4.34], ["Ta", 2.21, -15.36, -4.36], ["Ta", 0.02, -19.73, -2.19], ["Ta", 2.22, -17.51, -2.16], ["Ta", 4.41, -15.39, -2.17], ["Ta", -4.36, -13.15, -8.75], ["Ta", -2.16, -10.94, -8.72], ["Ta", 0.0, -8.72, -8.75], ["Ta", 2.2, -6.6, -8.73], ["Ta", -4.4, -15.31, -6.6], ["Ta", -2.17, -13.19, -6.56], ["Ta", 4.42, -6.58, -6.58], ["Ta", 0.04, -13.16, -4.37], ["Ta", 2.2, -10.96, -4.34], ["Ta", 4.42, -8.81, -4.39], ["Ta", -2.16, -17.53, -2.13], ["Ta", -0.01, -15.35, -2.21], ["Ta", 4.37, -10.94, -2.18], ["Ta", 0.03, -17.52, 0.02], ["Ta", 6.6, -10.96, 0.01], ["Ta", -2.2, -8.74, -6.59], ["Ta", 0.0, -6.58, -6.57], ["Ta", 2.21, -4.38, -6.56], ["Ta", -4.34, -13.19, -4.37], ["Ta", 0.0, -8.73, -4.37], ["Ta", -4.36, -15.33, -2.19], ["Ta", -2.18, -13.14, -2.21], ["Ta", 0.02, -10.95, -2.2], ["Ta", 2.21, -8.76, -2.18], ["Ta", 4.4, -6.59, -2.18], ["Ta", -2.16, -15.36, 0.02], ["Ta", 2.22, -10.94, -0.01], ["Ta", 4.4, -8.78, 0.0], ["Ta", -2.14, -17.55, 2.16], ["Ta", 0.04, -15.33, 2.23], ["Ta", 2.17, -13.12, 2.22], ["Ta", 4.38, -10.96, 2.21], ["Ta", -6.53, -10.94, -4.37], ["Ta", -4.38, -8.74, -4.35], ["Ta", 0.03, -4.41, -4.39], ["Ta", -4.35, -10.95, -2.19], ["Ta", -2.18, -8.76, -2.2], ["Ta", -0.01, -6.57, -2.23], ["Ta", 2.19, -4.43, -2.25], ["Ta", -4.34, -13.14, 0.0], ["Ta", -2.2, -10.95, -0.01], ["Ta", 0.0, -8.76, -0.01], ["Ta", 2.2, -6.61, 0.01], ["Ta", -4.36, -15.33, 2.19], ["Ta", -2.17, -13.14, 2.22], ["Ta", 0.02, -10.95, 2.16], ["Ta", 2.2, -8.79, 2.18], ["Ta", 4.39, -6.6, 2.2], ["Ta", -2.21, -15.28, 4.37], ["Ta", 4.41, -8.77, 4.38], ["Ta", -4.35, -6.57, -2.19], ["Ta", -2.18, -4.34, -2.17], ["Ta", -4.36, -8.73, 0.0], ["Ta", -2.18, -6.54, 0.0], ["Ta", -0.03, -4.38, 0.0], ["Ta", -4.4, -10.94, 2.19], ["Ta", -2.2, -8.76, 2.21], ["Ta", 0.03, -6.56, 2.18], ["Ta", -4.36, -13.15, 4.39], ["Ta", -2.18, -10.96, 4.39], ["Ta", -0.01, -8.72, 4.4], ["Ta", -4.35, -4.37, 0.02], ["Ta", -2.17, -2.18, 0.0], ["Ta", 0.02, -21.89, -4.35], ["Ta", -6.54, -8.72, 2.25]]}, "run_times": ["relaxations with the learned potential PET-MAD, and not DFT, 4 runs (208 atoms): 41 to 49 s each on 4 vCPUs (AMD EPYC, Intel Xeon).", "PBEsol relaxation, in VASP, 7 runs (208 atoms): 468 to 4,176 s each on 32 vCPUs (AMD EPYC, Intel Xeon).", "r²SCAN single point with optical matrix elements, in VASP, 6 runs (208 atoms): 1,004 to 1,629 s each on 32 vCPUs (AMD EPYC, Intel Xeon).", "PBEsol single point with optical matrix elements, in VASP, 6 runs (208 atoms): 617 to 1,071 s each on 32 vCPUs (AMD EPYC, Intel Xeon).", "LDA single point with optical matrix elements, in VASP, 6 runs (208 atoms): 655 to 2,170 s each on 32 vCPUs (AMD EPYC)."]}